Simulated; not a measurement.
{"formula": "Hf4C2BiS", "space_group": "P-6m2", "property": "optical response and colour of a metal", "method": {"name": "r²SCAN", "program": "dft", "known_error": "In our tests on 21 metals, its reflectance near 633 nm missed the measured one by 4 percentage points in the median, but by 19 to 28 in copper, TiN and AuAl₂, and in an earlier test by 38 in VN."}, "notes": ["The spectrum is that of independent particles, without local fields or spin–orbit coupling. The free electrons' damping isn't calculated, but taken as 0.1 eV. The transitions between bands are smeared by 0.1 eV, and their lifetimes, which would smooth peaks and dips, are left out.", "A reflectance is a flat surface's at normal incidence, and the colour is that of its mirror reflection in daylight. They and ε are means over polarisations. The film is free-standing and has that mean ε, and the sunlight is AM1.5G. The sphere is far smaller than the wavelength, and a value for a range is a mean over photon energy.", "The lowest plasmon is taken as the first energy at which ε₁ rises through zero with an ε₂ under 2, or under 5 if that zero is sharp. The strongest peak of energy loss can lie far higher. Over 8 eV ε₁ often grazes zero, so the plasmon can be many eV wide, and another zero could have counted. Its energy hasn't been tested against measurement."], "values": {"unscreened_plasma_energy_of_free_electrons_eV": 4.56, "least_unscreened_plasma_energy_over_polarisations_eV": 2.63, "polarisation_of_plasmon_and_onset": "across c", "lowest_plasmon_eV": 19.83, "interband_onset_eV": null, "reflectance_percent": {"450 nm": 46, "550 nm": 54, "633 nm": 57, "650 nm": 57}, "permittivity_at_633_nm": {"ε1": -3.7, "ε2": 17}, "interband_ε2": {"0.5 eV": 36, "0.75 eV": 36, "1 eV": 32, "1.25 eV": 29, "1.5 eV": 26, "2 eV": 16, "3 eV": 9.7, "5 eV": 10}, "plasmonic_quality_−ε1/ε2_at_633_nm": 0.22, "colour_CIELAB": {"L*": 79, "a*": -2, "b*": 8, "C*": 8}, "sunlight_absorbed_by_an_opaque_piece_percent": 42, "daylight_through_a_10_nm_film_percent": 29, "width_of_hyperbolic_range_eV": 0.0, "absorption_of_a_small_sphere_in_water_um2_per_um3": {"400 to 700 nm": 19, "700 to 1350 nm": 5.0}, "mean_interband_ε2_from_800_to_2500_nm": 31}, "structure": {"cell": {"a": 3.405, "c": 13.13}, "sites": [["Hf", "2g", 0, 0, 0.3626], ["Hf", "2h", "1/3", "2/3", 0.1823], ["C", "2i", "2/3", "1/3", 0.2722], ["Bi", "1a", 0, 0, 0], ["S", "1d", "1/3", "2/3", 0.5]], "relaxed_in": "r²SCAN", "starting_structure": "a calculated one from the Open Quantum Materials Database"}, "ground_state": {"method": "r²SCAN", "program": "dft", "energy_above_hull_meV_per_atom": 17, "magnetic_order": "none"}, "notes_on_the_results": {"notes": ["The free electrons' plasma energy is 4.56 eV (5.3 across c and 2.6 along c). The plasmon is given for light polarised across c, where the crystal conducts best. That polarisation's ε₁ first rises through zero at 3.38 eV, but with an ε₂ of 7.3 that is too damped to count as a plasmon. The lowest zero that is sharp, or has little loss, is the plasmon at 19.83 eV.", "Up to 8 eV, the mean ε₂ of the transitions between bands has a local peak of 11 at 5.2 eV. For light polarised across c, the ε₂ of the transitions between bands is already over 1 at 0.3 eV, the lowest energy that is looked at, so no onset is given. A clear window, in which it stays under 1 just above the plasmon, is looked for only where the plasmon lies under 5 eV.", "At 633 nm, by axis, ε is −8.6 + 18i across c and 6.0 + 15i along c. Depending on the polarisation, it reflects 63% across c and 44% along c, a contrast of 19 points.", "The absorption of a small sphere of it in water has no strong, clear peak between 0.5 and 5 eV. The sphere's plasmon needs ε₁ near −3.5 and a small ε₂.", "From 0.48 eV to 3.38 eV, ε₁ is negative for one polarisation and positive for another, and that is the widest of several such stretches. But to count as hyperbolic it has to be larger in size than ε₂ in both, and no such range is 0.05 eV wide. Within that stretch it comes nearest at 2.04 eV, where ε is −8.0 + 16i across c and 7.2 + 14i along c."]}, "run_times": {"this_property": ["r²SCAN single point with independent-particle optics (8 atoms, 676 k-points, 128 bands, k·p interpolation between the k-points): 99 s on 4 vCPUs (AMD EPYC)."]}}